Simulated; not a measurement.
{"step": "BHOC(CH3)(CHC(CH3)(O))* → acac* + BH*", "abbreviations": {"acac": "acetylacetonate, C5H7O2"}, "face": "Co(0001)", "about": "Part of a network of reactions for the thermal atomic layer deposition of Co on itself. The slab was cut from the crystal at rev-vdW-DF2's lattice (a = 2.478, c = 4.003 Å), and is 6.0 Å thick, with its lowest 50% of atoms held. It's a magnet in rev-vdW-DF2, with up to 1.7 μB on an atom, and the learned potentials that proposed its structures take no spin. In rev-vdW-DF2's tests of this slab with Cl, CO and an adatom, a finer k-mesh than the energies' moved an energy of adsorption by up to 0.02 eV (1.2%), a wider cell (where the site was the same) by 0.01 eV (0.7%), and more held layers by 0.02 eV (0.9%), where the percentages are of those energies' mean size. r²SCAN+rVV10 makes the clean slab a stronger magnet than rev-vdW-DF2 does (1.80 μB an atom against 1.67), and can stand apart on it: counted from CH₄ and H₂, it puts a C atom 0.67 eV higher, against at most 0.13 on the pure metals without spin.", "method": "Plane-wave PAW DFT in our DFT code. rev-vdW-DF2 made the structures and vibrations, from starts that learned potentials proposed, and r²SCAN+rVV10, optB88-vdW and RPBE are single points on those structures. optB88-vdW is close kin to rev-vdW-DF2, so their agreement shows little, and RPBE has no dispersion, so it binds large fragments too weakly. A star marks what is adsorbed. Each fragment is alone in its cell on a clean face, where a film that grows is crowded and rough. Energies are electronic, with no zero-point energy unless they say so. The slab is Co64, with its lowest 32 atoms held, in a cell of 0.85 nm² by 22.5 Å, with a dipole correction. Its k-mesh is 2×2 shifted for structures and 3×3 shifted for energies, which are extrapolated from a Gaussian smearing of 0.2 eV. Each energy had a search for lower electronic states. rev-vdW-DF2's also tested for a magnet, and the other methods have spin only where it found one. Wavenumbers are with the slab held still, so by the reduced mass the stretch of a bond to one of its atoms is too low, by up to about half where that atom is much the lighter. Reactants and products are each at their lowest found, and apart, from runs that aren't among those timed here. Atoms count as bonded within 1.22 times the sum of their covalent radii plus 0.1 Å, and hollows of different stacking aren't told apart.", "search": "The learned potential PET-MAD began 18 scans and 40 guesses with the bonds half made, and refined the lowest, which it also tried at 24 other places. Another learned potential climbed from 32 copies of the lowest tops. DFT tried 4 of the lowest paths, and a lower one may exist. Moves between sites and conformers are taken to be faster than the step. One calculator jumped between all these structures, which is the likely cause of any warning on its trajectory's energy.", "known_errors": ["Against 15 barriers of small molecules on Ru, Rh, Ir and NiAl, derived from measurements (three are those of functionals that match molecular beams, one of them RPBE), the mean absolute error was 0.41 eV (46% of the mean size) in rev-vdW-DF2, 0.50 (55%) in r²SCAN+rVV10, 0.35 (39%) in optB88-vdW and 0.16 (18%) in RPBE. On average rev-vdW-DF2 put the 7 from the gas 0.56 eV (77%) too low, the 5 splittings on the surface 0.29 eV (31%) too low and the 3 recombinations 0.28 eV (22%) too high. In rev-vdW-DF2, 29 differences between them of over 0.2 eV (0.87 on average) were 58% off, and 86% had the right sign. So rev-vdW-DF2 missed our pass mark (0.2 eV and 25%, with differences under 50% off and 85% right in sign). RPBE met it. Trends between faces are barely tested. No measured case had a halogen, a precursor or a large ligand, or was on Mo or a silicide.", "A random 162 steps were searched again on PET-MAD alone, about three times as hard and from another seed. In rev-vdW-DF2 its top was over 0.1 eV lower (about 14% of a typical barrier) in 24, and that much higher in 11. Only 10 of the lower ones were converged saddles that lead to the products, and those were at most 0.5 eV lower.", "As a test of the program alone, VASP made r²SCAN+rVV10 single points on the same structures for 1099 steps of smaller fragments without spin. Its barriers differed from our DFT code's by a mean 0.004 eV (0.6% of their mean size), and by at most 0.03."], "outcome": "The top is a saddle that was converged on DFT's forces, with a negative curvature along its mode. DFT relaxations from its two sides gave the structures before and after it. Those could stop at 0.05 eV/Å, so either may be a shelf and no true minimum.", "top_above_the_reactants_eV": {"rev-vdW-DF2": 1.13, "r²SCAN+rVV10": 1.11, "optB88-vdW": 1.1, "RPBE": 1.18, "range": "0.08 eV, 7% of their mean size (0.03 eV without RPBE)"}, "reaction_energy_eV": {"rev-vdW-DF2": 0.55, "r²SCAN+rVV10": 0.51, "optB88-vdW": 0.5, "RPBE": 0.51, "range": "0.05 eV, 10% of their mean size (0.05 eV without RPBE)", "signs": "agree"}, "rates": {"about": "By transition-state theory, at kT/h over the highest in free energy of the top and the two sides, with no tunnelling, diffusion or count of equivalent paths. Where two fragments meet, a constant is per site, and is to be multiplied by both coverages. The adsorbate's atoms vibrate harmonically on a rigid slab, with imaginary modes and those under 50 cm⁻¹ raised to that, which understates the entropy of what is loosely bound.", "°C": [200, 300, 400], "forward": {"rev-vdW-DF2_zero_point_change_to_the_top_eV": -0.04, "rev-vdW-DF2_prefactor_over_the_top_at_300_°C_per_s": "8.9e+12", "log10_rate_constant_per_s": {"rev-vdW-DF2": [1.3, 3.4, 4.9], "r²SCAN+rVV10": [1.6, 3.6, 5.1], "optB88-vdW": [1.6, 3.6, 5.1], "RPBE": [0.8, 3.0, 4.5], "range": [0.8, 0.6, 0.6], "range_without_RPBE": [0.3, 0.2, 0.2]}}, "backward": {"rev-vdW-DF2_zero_point_change_to_the_top_eV": -0.01, "rev-vdW-DF2_prefactor_over_the_top_at_300_°C_per_s": "4.4e+12", "log10_rate_constant_per_s": {"rev-vdW-DF2": [6.6, 7.7, 8.4], "r²SCAN+rVV10": [6.3, 7.5, 8.2], "optB88-vdW": [6.3, 7.4, 8.2], "RPBE": [5.6, 6.8, 7.7], "range": [1.0, 0.9, 0.7], "range_without_RPBE": [0.3, 0.3, 0.2]}}}, "in_rev-vdW-DF2": {"apart": {"BHOC(CH3)(CHC(CH3)(O))*": "B to 3 Co; H to 1 Co; C to 1 Co (×2); C to 2 Co; O to 2 Co", "BH*": "B to 3 Co", "acac*": "C to 1 Co (×2); O to 2 Co (×2); C to 2 Co"}, "along_the_path": {"before": {"eV_against_the_top_on_the_structures_mesh": -0.2, "parting_B1–O3_Å": 1.48, "bonded": "B to 3 Co; O to 1 Co; C to 1 Co (×2); C to 2 Co; O to 2 Co"}, "top": {"eV_against_the_top_on_the_structures_mesh": 0.0, "parting_B1–O3_Å": 1.85, "bonded": "B to 3 Co; O to 2 Co (×2); C to 1 Co (×2); C to 2 Co"}, "after": {"eV_against_the_top_on_the_structures_mesh": -0.51, "parting_B1–O3_Å": 3.42, "bonded": "B to 3 Co; O to 2 Co (×2); C to 1 Co (×2); C to 2 Co"}}, "at_the_top": {"bonds_to_the_slab_Å": {"B1–Co(s)": [2.0, 2.04, 2.11], "O3–Co(s)": [2.03, 2.08], "C4–Co(s)": [2.0], "C9–Co(s)": [2.22, 2.28], "C11–Co(s)": [2.01], "O16–Co(s)": [1.97, 2.08]}, "own_bonds_Å": {"B1–H2": 1.2, "B1–O3": 1.85, "O3–C4": 1.4, "C4–C5": 1.51, "C4–C9": 1.46, "C9–C11": 1.46, "C11–C12": 1.51, "C11–O16": 1.36}, "bader_charge_e": -1.07, "bader_charges_e": {"B1": 0.71, "O3": -1.06, "C4": 0.39, "C5": 0.03, "C9": -0.17, "C11": 0.47, "C12": 0.03, "O16": -1.04}, "work_function_eV": {"clean": 5.21, "with_it": 4.25}, "d_band_centre_of_the_bonded_atoms_when_clean_eV": -1.39, "moment_of_the_cell_μB": {"clean": 106.89, "with_it": 104.64}, "largest_move_of_a_slab_atom_Å": 0.19, "wavenumbers_cm-1": "321i 101 128 142 162 204 214 225 236 249 261 282 334 360 390 441 473 477 511 541 616 742 808 831 884 923 972 991 1002 1068 1158 1187 1214 1343 1347 1356 1405 1408 1420 1423 2528 2907 2907 2965 2967 3020 3022 3033", "structure_Å": "B1 0.00 0.00 1.46; H2 0.09 0.37 2.60; O3 -0.83 -1.64 1.69; C4 -2.03 -2.30 1.96; C5 -2.92 -1.59 2.94; H6 -3.09 -0.55 2.63; H7 -3.89 -2.10 3.02; H8 -2.44 -1.58 3.94; C9 -1.97 -3.76 1.97; H10 -2.83 -4.23 2.47; C11 -0.77 -4.60 1.98; C12 -0.70 -5.75 2.96; H13 -0.42 -5.36 3.96; H14 -1.66 -6.27 3.03; H15 0.08 -6.47 2.65; O16 0.43 -4.04 1.66; Co(s) -1.31 -0.60 0.02; Co(s) 1.25 -0.56 0.01; Co(s) -0.07 1.55 0.03; Co(s) 0.07 -2.68 0.13; Co(s) -2.61 -2.76 0.10; Co(s) -1.39 -4.92 0.10; Co(s) 1.21 -4.90 0.08"}}, "run_times": ["a search for a fragment's poses with the learned potential PET-MAD (80 atoms): 713 s on 16 vCPUs (Intel Xeon).", "a search for a step's saddles with the learned potential PET-MAD (80 atoms): 1,119 s on 16 vCPUs (AMD EPYC).", "rev-vdW-DF2 search for a saddle and its ends in our DFT code, with the learned potential PET-MAD choosing the steps, 2 runs (80 atoms): 595 to 1,414 s each on 16 vCPUs (AMD EPYC, Intel Xeon).", "rev-vdW-DF2 relaxation of a slab in our DFT code (64 atoms): 82 s on 16 vCPUs (Intel Xeon).", "rev-vdW-DF2 single point on a slab in our DFT code, with a search for lower electronic states, 3 runs (64 to 80 atoms): 138 to 307 s each on 16 vCPUs (AMD EPYC, Intel Xeon).", "r²SCAN+rVV10 single point on a slab in our DFT code, with a search for lower electronic states, 2 runs (64 to 80 atoms): 241 to 383 s each on 16 vCPUs (AMD EPYC).", "optB88-vdW single point on a slab in our DFT code, with a search for lower electronic states, 2 runs (64 to 80 atoms): 170 to 277 s each on 16 vCPUs (AMD EPYC, Intel Xeon).", "RPBE single point on a slab in our DFT code, with a search for lower electronic states, 2 runs (64 to 80 atoms): 123 to 124 s each on 16 vCPUs (AMD EPYC).", "searches for saddles and their ends with a learned potential, and not DFT (80 atoms): 17 s on one shared H100.", "rev-vdW-DF2 force constants of an adsorbate by finite differences in our DFT code, 3 runs (80 atoms): 579 to 882 s each on 16 vCPUs (AMD EPYC, Intel Xeon)."]}